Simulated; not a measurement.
{"formula": "KYP2O7", "space_group": "P2_1/c", "property": "orbital make-up of the electronic states", "method": {"name": "r²SCAN, with Löwdin's projections of the states", "program": "our DFT code", "known_error": "In our tests on 61 crystals, our DFT code and VASP agreed within 0.05 eV on a centre and 1 point on a share nine times in ten, but another choice of orbitals often changes a share by 10 to 60% of itself, and typically moves a centre by 0.1 eV, or by 0.3 for an early metal's d and 0.7 for a metal's p."}, "notes": ["Our DFT code projects the states on free atoms' orbitals, made orthogonal by Löwdin's method, and our own script averages over energy, so counts and shares are approximate.", "A shell's centre is the mean energy of the middle 80% of its filled states, over all its element's atoms, and its marks are the means around their 10% and 90% points. Its count includes its share of the bonds, so a formally empty shell has one too.", "What a shell has below the lowest energy that is counted, as in the 2s bands of N, O and F, is left out, so its count can be short.", "Energies are from the valence-band top, and states are counted down to −12 eV, or −17 for K 3p. A shell may have gaps between its marks, so its centre is a mean and needn't be a level. Weight in a distant band can pull a mark far out, and the centre too.", "The shares of the highest filled and the lowest empty state are means over any states that are degenerate with them. Those within 0.3 eV can differ, since a flatter band nearby can outweigh that state.", "The d shell of Y is wide enough to take in part of the neighbours' states, so its weight in the filled states can be too high.", "The remaining notes are on the crystal's structure and ground state.", "The gap in r²SCAN is typically 20 to 30% too narrow, by our tests."], "caution": "Some of these results are doubtful; see the notes after them.", "structure": {"cell": {"a": 7.596, "b": 10.992, "c": 8.632, "beta": 107.6}, "sites": [["K", "4e", 0.1715, 0.1799, 0.0739], ["Y", "4e", 0.231, 0.5933, 0.2502], ["P", "4e", 0.1278, 0.6052, 0.8088], ["P", "4e", 0.4448, 0.6455, 0.6937], ["O", "4e", 0.0128, 0.5042, 0.7052], ["O", "4e", 0.0676, 0.7302, 0.7348], ["O", "4e", 0.128, 0.5982, 0.983], ["O", "4e", 0.334, 0.6152, 0.5205], ["O", "4e", 0.3376, 0.582, 0.8093], ["O", "4e", 0.365, 0.0876, 0.7553], ["O", "4e", 0.4584, 0.7196, 0.2341]], "relaxed_in": "r²SCAN", "starting_structure": "a calculated one from the Materials Project"}, "values": {"filled_shells": {"K 3p": {"electrons_per_atom": 6.0, "centre_eV": -11.28, "lower_mark_eV": -11.3, "upper_mark_eV": -11.2}, "Y 4d": {"electrons_per_atom": 1.1, "centre_eV": -3.31, "lower_mark_eV": -6.2, "upper_mark_eV": -0.8}, "P 3p": {"electrons_per_atom": 1.1, "centre_eV": -4.91, "lower_mark_eV": -8.1, "upper_mark_eV": -2.4}, "O 2p": {"electrons_per_atom": 5.0, "centre_eV": -2.52, "lower_mark_eV": -6.0, "upper_mark_eV": -0.4}}, "shares_within_0.3_eV_of_the_valence_band_top_percent": {"O 2p": 98, "Y 4d": 1, "the rest": 1}, "shares_within_0.3_eV_of_the_conduction_band_bottom_percent": {"Y 4d": 3, "O 2p": 2, "P 3p": 1, "the rest": 94}, "shares_of_the_highest_filled_state_percent": {"O 2p": 98, "Y 4d": 1, "the rest": 1}, "shares_of_the_lowest_empty_state_percent": {"Y 4d": 2, "O 2p": 1, "P 3p": 1, "the rest": 96}}, "ground_state": {"method": "r²SCAN", "program": "our DFT code", "energy_above_hull_meV_per_atom": 10, "magnetic_order": "none"}, "notes_on_the_results": {"notes": ["The highest energy at which K 3p holds most of the states is −11.21 eV, and the next band begins 1.75 eV above that.", "The rest of the states lies in shells that aren't named, such as most elements' outer s, or in no orbital, as between the atoms. At the conduction-band bottom it is so large that the named shells are a poor description. Most metals' empty p shells aren't projected on, so their neighbours' counts and shares take in part of that weight."]}, "run_times": {"this_property": ["Our DFT code, r²SCAN single point with density of states (44 atoms, 36 k-points, 280-point k-mesh for the density of states): 98 s on 16 vCPUs (AMD EPYC)."]}}